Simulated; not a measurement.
{"material": "amorphous SiO₂/largely crystalline HfO₂ with an oxide layer of Bi, at 3.6×10¹⁴ cations/cm²", "family": "thinner and thicker dipole layers between amorphous silica and largely crystalline hafnia", "design": {"dopant": "Bi", "codopant": null, "share": 50, "cations": 4}, "added_cations_1e14_per_cm2": {"Bi": 3.63}, "method": "Learned potentials made this structure. NEP89 quenched the two films, and PET-MAD relaxed them, and then, with every mass set to 25 u, melted the middle of the stack at 5000 K, held it at 3200 K for 4.5 ps, cooled it to 1400 K in 9 ps and then to 100 K, and relaxed it. r²SCAN at 500 eV (PAW, Γ point, dipole correction) then relaxed it for up to 12 steps, towards 0.12 eV/Å. Atoms tagged 0 stayed where the potentials put them, and those tagged 2 moved as one body. The undoped stacks' and crystalline oxides' values were calculated beforehand in the DFT code, with the same PAW files. A threshold shift is the vacuum step of a blank, which is the same stack with a layer of HfO₂, less this stack's. The blank's layer has as many cations as this one. What HSE06 adds to the blank is taken from a blank with eight. No cell was tested for whether bonds still join the silica to the hafnia.", "check_against_measurements": "At this dose the method failed its check. With La, Al and Y, mean shifts from the blank were 0.165 V off, where predicting no shift gives 0.166, though the three came out in the measured order. From the stack with no layer, which wasn't the check's zero, they were 0.05 V off. The measured values were interpolated or scaled from other doses, and the other elements and quantities are unchecked at this one. No measured shift was compared for Bi.", "limits": "There is no silicon channel, gate metal or fixed charge, and the layer was put at the interface by hand. The potentials have no explicit long-range electrostatics. PET-MAD's energies favour large dipoles more than r²SCAN's do, so it probably exaggerates differences between layers. The slab's free faces can set its gap. The melt's height is fixed by an assumed volume for each oxide, which the added thickness mostly repeats.", "note": "This is one small glass. Its step scatters from glass to glass by 0.6 to 1.2 V, depending on the layer, so only the mean of many is a prediction. A state's shares are as the DFT code divides it among the atoms, and another division would give other shares.", "zero_of_the_shifts": "The blank only adds HfO₂ to HfO₂, which should shift nothing, yet its vacuum step lies 0.21 ± 0.05 V from that of the stack with no layer, for an unknown cause. So the zero of these shifts is unsure by about that much, and those from the blank were mostly more negative than the measured ones.", "threshold_shift_of_all_cells_V": {"mean": -0.483, "standard_error": 0.069, "cells": 128, "mean_from_the_stack_with_no_layer": -0.269}, "r2SCAN": {"vacuum_step_hafnia_less_silica_eV": -1.278, "slab_gap_eV": 3.417, "highest_filled_state_shares": {"Si": 0.0, "O": 0.95, "Hf": 0.05, "Bi": 0.0}, "lowest_empty_state_shares": {"Si": 0.01, "O": 0.44, "Hf": 0.07, "Bi": 0.48}, "threshold_shift_V": -0.323, "largest_force_left_eV_per_angstrom": 0.86, "dopants": {"Bi": {"effective_coordination_number": 3.28, "oxygen_bond_angstrom": 2.159, "share_of_its_oxygens_on_Si": 0.42, "share_of_its_oxygens_on_Hf": 0.58}}, "Si_O_Si_bridges": 44, "oxygens_on_one_Si": 8, "O_O_bonds": 0}, "structure_from_the_learned_potentials": {"cell_angstrom": [10.5, 10.5, 28.0], "elements": "Si Si O O Si O O Si O Si Si Si O O O O Si Si O O O O Si O O O O O Si O Si O O O O O Si O Si O Si O O O O O O O O O Si O Si Si Si Si O Si O O O O O Si Si O O O O O O Si O O O O O O Hf O O O O O Hf O O Hf O Hf O O Hf O O O Hf Hf O Hf Hf O O Hf O O O O Hf Hf O Hf Hf Hf O O O O Hf O O O O O O O Hf O Hf Hf O O Hf O O O O Hf Hf Hf O Hf O O Bi Bi O O O O Bi O Bi O", "tags": "1001111011100101110100101010010110101001110001111110100011100001001110101122122121122222211111211212222112122221212111122211111121222121212111221111111111", "positions_angstrom": [[5.373, 4.16, 14.101], [10.06, 7.42, 6.299], [2.42, 7.739, 7.438], [3.713, 8.104, 9.741], [1.039, 10.073, 13.902], [0.695, 3.489, 9.464], [6.225, 5.602, 10.151], [6.4, 3.985, 6.845], [6.104, 10.475, 10.997], [2.597, 1.453, 11.862], [8.378, 2.284, 11.363], [7.18, 6.887, 5.993], [9.618, 8.591, 7.351], [4.236, 9.108, 12.123], [2.889, 2.609, 8.362], [0.244, 0.676, 14.892], [0.631, 3.559, 11.071], [7.508, 4.736, 9.624], [6.654, 5.325, 5.903], [0.313, 5.068, 11.569], [2.307, 5.9, 5.642], [6.117, 7.909, 5.262], [4.978, 5.164, 11.1], [0.992, 3.598, 6.836], [4.097, 4.26, 10.051], [8.722, 7.001, 5.433], [9.921, 7.544, 11.216], [6.251, 1.048, 8.409], [8.091, 9.01, 7.716], [5.423, 4.438, 12.486], [3.432, 8.661, 8.288], [2.042, 0.838, 10.51], [2.114, 0.629, 13.174], [0.709, 1.144, 8.283], [7.572, 3.493, 10.653], [4.889, 4.062, 7.415], [9.463, 6.012, 11.355], [2.571, 5.163, 8.116], [4.986, 8.916, 5.887], [0.657, 9.367, 9.854], [1.515, 0.08, 9.203], [1.96, 7.934, 11.698], [0.806, 8.001, 5.395], [0.138, 6.085, 7.06], [6.625, 2.439, 6.264], [7.794, 1.88, 12.796], [8.28, 1.134, 10.232], [8.412, 5.866, 12.561], [9.96, 2.58, 11.568], [8.837, 5.611, 9.901], [3.533, 7.916, 11.316], [2.778, 10.134, 8.28], [0.542, 8.664, 11.332], [1.266, 2.675, 8.17], [3.678, 4.028, 8.482], [6.469, 0.862, 6.785], [4.127, 6.45, 11.662], [5.078, 0.012, 12.263], [6.812, 4.406, 14.959], [7.447, 4.266, 8.045], [7.717, 10.283, 6.728], [4.834, 8.659, 7.493], [3.55, 8.438, 5.201], [7.009, 0.3, 9.705], [1.484, 5.181, 6.89], [7.299, 7.582, 7.478], [1.983, 2.996, 11.861], [7.691, 9.418, 9.206], [0.148, 9.641, 12.574], [5.354, 0.035, 5.86], [5.505, 0.07, 13.81], [2.321, 7.546, 5.823], [5.389, 2.41, 17.019], [1.573, 8.822, 14.728], [3.628, 4.38, 22.748], [6.074, 7.875, 22.796], [7.917, 0.895, 19.2], [6.393, 6.123, 20.984], [7.51, 0.875, 21.264], [0.147, 9.569, 17.175], [3.673, 6.12, 20.788], [5.103, 0.729, 19.159], [2.591, 7.776, 19.217], [8.927, 9.622, 20.787], [7.511, 4.374, 21.27], [8.881, 7.875, 22.745], [3.627, 0.876, 22.739], [2.262, 7.872, 21.266], [6.069, 0.87, 22.789], [1.187, 4.68, 17.394], [5.05, 4.475, 18.465], [2.676, 6.401, 17.041], [9.122, 9.736, 18.63], [1.076, 2.776, 16.756], [8.875, 0.877, 22.74], [5.302, 9.777, 16.793], [1.201, 7.98, 17.682], [10.175, 6.122, 22.373], [7.557, 6.029, 17.192], [2.262, 4.374, 21.27], [4.927, 9.621, 22.368], [6.392, 2.625, 20.982], [1.147, 9.623, 20.986], [6.691, 4.121, 17.236], [2.983, 1.152, 15.881], [6.072, 4.37, 22.799], [10.486, 6.357, 17.137], [8.921, 2.628, 20.788], [4.924, 6.121, 22.375], [2.259, 0.875, 21.268], [3.672, 2.631, 20.789], [9.02, 6.218, 18.663], [7.514, 7.872, 21.269], [4.234, 2.367, 18.75], [1.143, 6.122, 20.979], [10.283, 7.918, 19.089], [10.178, 4.362, 18.677], [7.754, 7.915, 19.041], [9.071, 2.551, 18.719], [8.879, 4.38, 22.746], [3.675, 9.62, 20.783], [1.142, 2.623, 20.978], [2.625, 9.505, 17.415], [5.115, 7.673, 18.331], [2.566, 1.209, 18.844], [9.778, 3.317, 14.511], [1.423, 0.686, 17.178], [8.066, 9.546, 16.985], [10.174, 9.622, 22.375], [3.888, 6.102, 18.727], [0.824, 7.871, 22.796], [0.818, 0.875, 22.797], [4.924, 2.623, 22.374], [2.473, 4.495, 18.986], [0.822, 4.371, 22.796], [7.672, 4.282, 19.113], [3.631, 7.874, 22.738], [4.2, 9.523, 18.596], [10.173, 2.624, 22.372], [6.713, 8.188, 16.946], [1.458, 4.993, 15.261], [4.868, 0.989, 15.523], [6.398, 9.622, 20.976], [8.921, 6.125, 20.787], [8.349, 6.007, 14.689], [1.347, 2.907, 14.58], [4.366, 5.17, 14.869], [4.979, 2.642, 14.379], [8.194, 2.848, 16.938], [6.941, 7.512, 15.099], [2.794, 6.559, 14.795], [4.188, 1.347, 11.889], [8.588, 1.669, 14.759], [10.373, 1.056, 18.541]]}, "structure_after_r2SCAN": {"cell_angstrom": [10.5, 10.5, 28.0], "elements": "Si Si O O Si O O Si O Si Si Si O O O O Si Si O O O O Si O O O O O Si O Si O O O O O Si O Si O Si O O O O O O O O O Si O Si Si Si Si O Si O O O O O Si Si O O O O O O Si O O O O O O Hf O O O O O Hf O O Hf O Hf O O Hf O O O Hf Hf O Hf Hf O O Hf O O O O Hf Hf O Hf Hf Hf O O O O Hf O O O O O O O Hf O Hf Hf O O Hf O O O O Hf Hf Hf O Hf O O Bi Bi O O O O Bi O Bi O", "tags": "1001111011100101110100101010010110101001110001111110100011100001001110101122122121122222211111211212222112122221212111122211111121222121212111221111111111", "positions_angstrom": [[5.358, 4.393, 13.902], [10.06, 7.42, 6.299], [2.42, 7.739, 7.438], [3.726, 8.135, 9.738], [0.95, 10.303, 13.84], [0.654, 3.537, 9.399], [6.249, 5.697, 10.009], [6.4, 3.985, 6.845], [6.148, 10.546, 11.004], [2.611, 1.51, 11.826], [8.416, 2.32, 11.266], [7.18, 6.887, 5.993], [9.618, 8.591, 7.351], [4.277, 9.221, 12.108], [2.889, 2.609, 8.362], [0.157, 1.019, 14.635], [0.611, 3.576, 10.995], [7.558, 4.826, 9.569], [6.654, 5.325, 5.903], [0.244, 5.06, 11.533], [2.307, 5.9, 5.642], [6.117, 7.909, 5.262], [5.017, 5.289, 10.975], [0.992, 3.598, 6.836], [4.104, 4.333, 10.02], [8.722, 7.001, 5.433], [9.998, 7.567, 11.285], [6.251, 1.048, 8.409], [8.091, 9.01, 7.716], [5.518, 4.551, 12.305], [3.432, 8.661, 8.288], [2.029, 0.789, 10.536], [2.197, 0.739, 13.212], [0.709, 1.144, 8.283], [7.702, 3.613, 10.62], [4.889, 4.062, 7.415], [9.436, 6.068, 11.274], [2.571, 5.163, 8.116], [4.986, 8.916, 5.887], [0.672, 9.336, 9.806], [1.516, 0.078, 9.195], [2.016, 8.03, 11.735], [0.806, 8.001, 5.395], [0.138, 6.085, 7.06], [6.625, 2.439, 6.264], [7.777, 1.845, 12.639], [8.3, 1.207, 10.107], [8.274, 5.962, 12.36], [10.014, 2.528, 11.509], [8.878, 5.736, 9.776], [3.586, 8.026, 11.312], [2.778, 10.134, 8.28], [0.584, 8.719, 11.315], [1.266, 2.675, 8.17], [3.678, 4.028, 8.482], [6.469, 0.862, 6.785], [4.187, 6.554, 11.627], [5.103, 0.148, 12.255], [6.552, 5.109, 14.802], [7.447, 4.266, 8.045], [7.717, 10.283, 6.728], [4.834, 8.659, 7.493], [3.55, 8.438, 5.201], [7.029, 0.322, 9.69], [1.484, 5.181, 6.89], [7.299, 7.582, 7.478], [2.006, 3.051, 11.72], [7.699, 9.426, 9.208], [0.188, 9.783, 12.476], [5.354, 0.035, 5.86], [5.411, 0.292, 13.813], [2.321, 7.546, 5.823], [5.597, 2.833, 16.824], [1.323, 9.032, 14.772], [3.478, 4.921, 22.348], [5.923, 8.415, 22.396], [7.773, 1.439, 18.778], [6.243, 6.663, 20.584], [7.36, 1.415, 20.864], [0.08, 10.213, 16.893], [3.522, 6.66, 20.388], [4.859, 1.236, 18.738], [2.448, 8.329, 18.738], [8.776, 10.163, 20.387], [7.36, 4.914, 20.87], [8.73, 8.415, 22.344], [3.477, 1.416, 22.339], [2.111, 8.412, 20.865], [5.918, 1.41, 22.389], [1.024, 5.197, 17.024], [4.855, 4.979, 17.976], [2.603, 6.823, 16.586], [9.012, 10.277, 18.265], [0.757, 3.273, 16.427], [8.724, 1.417, 22.34], [5.291, 10.244, 16.57], [1.124, 8.57, 17.08], [10.024, 6.663, 21.973], [7.524, 6.59, 16.858], [2.111, 4.914, 20.87], [4.776, 10.161, 21.967], [6.242, 3.165, 20.581], [0.996, 10.164, 20.586], [6.614, 4.644, 16.937], [3.18, 2.149, 16.302], [5.922, 4.91, 22.399], [10.41, 6.879, 16.714], [8.77, 3.168, 20.387], [4.774, 6.662, 21.975], [2.108, 1.415, 20.868], [3.521, 3.171, 20.389], [8.986, 6.812, 18.292], [7.363, 8.413, 20.869], [4.023, 2.868, 18.232], [0.992, 6.662, 20.578], [10.185, 8.467, 18.594], [10.053, 4.945, 18.336], [7.631, 8.481, 18.668], [8.955, 3.094, 18.354], [8.728, 4.921, 22.345], [3.524, 10.161, 20.383], [0.991, 3.164, 20.578], [2.588, 10.12, 16.931], [4.993, 8.124, 17.951], [2.344, 1.67, 18.679], [9.477, 3.632, 14.159], [1.313, 1.313, 17.039], [8.03, 10.016, 16.564], [10.023, 10.162, 21.974], [3.736, 6.607, 18.332], [0.673, 8.411, 22.395], [0.667, 1.415, 22.397], [4.773, 3.163, 21.974], [2.315, 4.999, 18.584], [0.671, 4.911, 22.396], [7.528, 4.784, 18.753], [3.48, 8.414, 22.338], [4.038, 9.98, 18.266], [10.022, 3.164, 21.972], [6.649, 8.666, 16.638], [1.212, 5.44, 14.832], [4.887, 1.433, 15.489], [6.247, 10.162, 20.576], [8.77, 6.665, 20.387], [8.216, 6.532, 14.449], [1.006, 3.345, 14.251], [3.98, 5.026, 14.454], [5.472, 2.851, 14.217], [8.169, 3.43, 16.547], [6.781, 8.022, 14.754], [2.767, 6.741, 14.398], [4.202, 1.456, 11.796], [8.406, 1.919, 14.64], [10.251, 1.598, 18.326]]}, "run_times": ["melt and quench of 2 cells with the learned potential PET-MAD, 64 runs (154 atoms): 1,754 to 5,091 s each on 4 vCPUs (AMD EPYC, Intel Xeon).", "r²SCAN relaxation, 128 runs (154 atoms): 95 to 1,143 s each on 16 vCPUs (AMD EPYC, Intel Xeon).", "HSE06 single point, 4 runs (154 atoms): 344 to 1,081 s each on 16 vCPUs (AMD EPYC, Intel Xeon)."]}